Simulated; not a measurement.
{"formula": "Zr2TaFe", "space_group": "P4mm", "property": "Bader charges", "method": {"name": "r²SCAN, with Bader's analysis of the density", "program": "our DFT code", "known_error": "In our tests on over 100 crystals, our DFT code's and VASP's mean charges of an element differed by 0.01 e in the median, and by about 0.3 e at most, in perchlorates, where our DFT code's match a calculation with all the electrons."}, "notes": ["A Bader charge is not an oxidation state: in a salt it's usually smaller, and in an alloy it also counts how the atoms share the space.", "Our own script averages the atoms' charges, and gives any maximum of the density on a bond between two like atoms of a non-metal or metalloid to those atoms.", "Electrons between the atoms, as in an electride, count as an atom's unless the density has a maximum there.", "The values leave out spin–orbit coupling.", "The remaining notes are on the crystal's structure and ground state.", "r²SCAN puts the magnetic metals Cr, Fe and Co too low in energy beside many of their compounds, so one that has been made can seem unstable, most of all where that element is among its competing phases.", "r²SCAN can give a metal moments that are too large, or that the real one lacks, and can choose the wrong order."], "caution": "The crystal's structure or ground state is in some doubt; see the notes after the results.", "structure": {"cell": {"a": 3.141, "c": 7.55}, "sites": [["Zr", "1a", 0, 0, 0], ["Zr", "1b", 0.5, 0.5, 0.311], ["Ta", "1a", 0, 0, 0.5853], ["Fe", "1b", 0.5, 0.5, 0.766]], "relaxed_in": "r²SCAN", "starting_structure": "a calculated one from the Alexandria database"}, "values": {"mean_charges_e": {"Zr": 0.56, "Ta": -0.05, "Fe": -1.06}, "mean_basin_volumes_Å3": {"Zr": 19.0, "Ta": 19.7, "Fe": 16.8}}, "ground_state": {"method": "r²SCAN", "program": "our DFT code", "energy_above_hull_meV_per_atom": 111, "magnetic_order": "ferromagnetic", "kind_of_order_is_decided_in_this_method": false}, "notes_on_the_results": {"notes": ["The remaining notes are on the crystal's structure and ground state.", "The magnetic order is undecided, since the lowest states are too close to rank with confidence."]}, "run_times": {"this_property": ["Our DFT code, r²SCAN single point with Bader charges (4 atoms, 2,700 k-points, spin-polarised): 1.7 min on 4 vCPUs (AMD EPYC)."]}}